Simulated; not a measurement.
{"material": "amorphous SiO₂/largely crystalline HfO₂ with an oxide layer of Dy, at 10.9×10¹⁴ cations/cm²", "family": "thinner and thicker dipole layers between amorphous silica and largely crystalline hafnia", "design": {"dopant": "Dy", "codopant": null, "share": 50, "cations": 12}, "added_cations_1e14_per_cm2": {"Dy": 10.88}, "method": "Learned potentials made this structure. NEP89 quenched the two films, and PET-MAD relaxed them, and then, with every mass set to 25 u, melted the middle of the stack at 5000 K, held it at 3200 K for 4.5 ps, cooled it to 1400 K in 9 ps and then to 100 K, and relaxed it. r²SCAN in our DFT code at 500 eV (PAW, Γ point, dipole correction) then relaxed it for up to 12 steps, towards 0.12 eV/Å. Atoms tagged 0 stayed where the potentials put them, and those tagged 2 moved as one body. The undoped stacks' and crystalline oxides' values were calculated beforehand in our DFT code, with the same PAW files. A threshold shift is the vacuum step of a blank, which is the same stack with a layer of HfO₂, less this stack's. The learned potential is poor for open 4f shells, so it melted Y in place of Dy, and only the DFT relaxation tells the two apart. There Dy is trivalent, with its 4f electrons held in the core, so their levels are left out of the gap. The blank's layer has as many cations as this one. What HSE06 adds to the blank is taken from a blank with eight. No cell was tested for whether bonds still join the silica to the hafnia.", "check_against_measurements": "At this dose the method failed its check. With La, Al and Y, mean shifts from the blank were 0.37 V off, where predicting no shift gives 0.29, though the three came out in the measured order. From the stack with no layer, which wasn't the check's zero, they were 0.20 V off. The measured values were interpolated or scaled from other doses, and the other elements and quantities are unchecked at this one. Measured with Dy alone, in other stacks: about −0.25 V from a 1 nm cap, of which an unknown share reached the interface (Van Elshocht et al., Journal of Vacuum Science and Technology B 27, 209, 2009).", "limits": "There is no silicon channel, gate metal or fixed charge, and the layer was put at the interface by hand. The potentials have no explicit long-range electrostatics. PET-MAD's energies favour large dipoles more than r²SCAN's do, so it probably exaggerates differences between layers. The slab's free faces can set its gap. The melt's height is fixed by an assumed volume for each oxide, which the added thickness mostly repeats.", "note": "This is one small glass. Its step scatters from glass to glass by 0.6 to 1.2 V, depending on the layer, so only the mean of many is a prediction. A state's shares are as our DFT code divides it among the atoms, and another division would give other shares.", "caution": "Some of these results are doubtful; see the notes after them.", "zero_of_the_shifts": "The blank only adds HfO₂ to HfO₂, which should shift nothing, yet its vacuum step lies 0.41 ± 0.05 V from that of the stack with no layer, for an unknown cause. So the zero of these shifts is unsure by about that much, and those from the blank were mostly more negative than the measured ones.", "threshold_shift_of_all_cells_V": {"mean": -0.648, "standard_error": 0.07, "cells": 127, "mean_from_the_stack_with_no_layer": -0.243}, "r2SCAN": {"vacuum_step_hafnia_less_silica_eV": -0.957, "slab_gap_eV": 3.544, "highest_filled_state_shares": {"Si": 0.0, "O": 0.94, "Hf": 0.06, "Dy": 0.0}, "lowest_empty_state_shares": {"Si": 0.0, "O": 0.41, "Hf": 0.59, "Dy": 0.0}, "threshold_shift_V": 0.315, "largest_force_left_eV_per_angstrom": 0.084, "dopants": {"Dy": {"effective_coordination_number": 5.74, "oxygen_bond_angstrom": 2.291, "share_of_its_oxygens_on_Si": 0.57, "share_of_its_oxygens_on_Hf": 0.52}}, "Si_O_Si_bridges": 36, "oxygens_on_one_Si": 24, "O_O_bonds": 0}, "structure_from_the_learned_potentials": {"cell_angstrom": [10.5, 10.5, 31.0], "elements": "Si Si O O Si O Si O Si Si O O O O O O Si O O Si O O Si O O O O O Si O O O O Si O O Si Si O O Si O Si Si O O Si Si O O O O O O Si O O O O O O O Si O O Si O Si Si O O Si O O O O O O Hf O Hf O O O Hf O O O O O O O Hf O O Hf O O O Hf O Hf Hf Hf Hf O Hf O Hf Hf O Hf O O O O O Hf O O Hf Hf O O Hf Hf O O O O O O O O O Hf Hf O O O Hf O Hf Hf Dy Dy Dy O O O Dy O O O Dy O Dy Dy Dy O Dy Dy O O O Dy O O O Dy O O O O", "tags": "010100001110000111011110010011111110011000011100010101100011100111101110222111122111211111221222111121221221211221212112212121111211122211211112111111111111111111111111111111", "positions_angstrom": [[4.026, 0.804, 6.233], [10.438, 4.711, 11.304], [7.85, 9.579, 5.387], [7.591, 5.732, 10.202], [6.425, 9.243, 6.144], [7.815, 1.216, 8.6], [9.622, 6.257, 6.062], [5.628, 2.714, 8.88], [6.308, 9.235, 10.446], [2.211, 2.554, 10.754], [3.339, 5.407, 11.915], [0.784, 2.546, 5.542], [5.471, 4.987, 5.593], [0.204, 5.222, 5.361], [9.85, 6.064, 7.68], [5.906, 7.778, 9.757], [6.527, 1.546, 9.556], [2.005, 10.026, 9.719], [6.724, 6.075, 7.654], [6.384, 6.29, 9.253], [10.08, 4.605, 9.737], [3.625, 3.374, 10.444], [3.034, 10.192, 15.076], [9.876, 7.841, 5.715], [8.093, 5.905, 5.552], [7.905, 9.439, 10.013], [2.8, 4.302, 5.481], [1.184, 4.244, 7.554], [1.91, 3.562, 15.626], [5.674, 0.175, 9.894], [1.754, 5.958, 9.456], [1.902, 2.056, 9.272], [8.276, 9.068, 13.874], [4.581, 3.919, 9.194], [5.196, 5.294, 9.771], [3.598, 0.368, 7.766], [8.024, 10.09, 8.51], [2.25, 6.268, 11.053], [4.635, 5.514, 14.209], [4.524, 2.376, 6.077], [1.084, 0.961, 5.845], [5.212, 10.276, 5.76], [9.383, 9.387, 5.956], [7.54, 5.287, 11.777], [4.528, 0.266, 15.357], [2.441, 1.491, 11.934], [1.238, 4.073, 5.942], [2.177, 0.593, 8.555], [4.113, 4.438, 7.734], [8.177, 4.843, 15.093], [6.049, 7.687, 5.746], [5.834, 9.151, 11.998], [2.629, 0.649, 5.364], [6.936, 6.509, 12.613], [7.137, 2.397, 12.431], [6.734, 9.429, 7.746], [9.28, 9.691, 7.562], [1.032, 0.646, 7.433], [7.27, 2.047, 10.866], [0.922, 3.376, 11.504], [2.838, 7.744, 11.35], [10.432, 10.447, 5.263], [4.257, 4.004, 6.176], [6.61, 4.002, 12.272], [8.5, 2.007, 13.127], [9.804, 9.499, 14.17], [10.427, 8.274, 15.107], [0.467, 5.274, 8.574], [7.172, 4.312, 16.204], [9.054, 4.756, 12.124], [1.734, 2.761, 17.071], [6.55, 6.152, 6.059], [5.48, 9.902, 24.925], [7.945, 8.483, 23.582], [2.93, 10.026, 25.038], [0.623, 3.215, 14.765], [1.714, 4.765, 19.357], [0.137, 1.254, 22.983], [2.657, 3.005, 18.997], [10.453, 10.053, 25.081], [9.781, 1.479, 24.728], [6.63, 10.289, 21.25], [0.216, 8.388, 23.027], [3.391, 3.199, 15.002], [9.548, 4.816, 24.595], [1.443, 6.659, 21.233], [9.402, 7.766, 19.197], [9.404, 6.66, 21.431], [9.092, 1.868, 19.777], [0.277, 4.856, 22.972], [3.041, 6.683, 24.966], [7.97, 4.631, 23.411], [5.296, 1.461, 20.831], [0.545, 3.142, 24.874], [8.414, 6.509, 25.056], [6.701, 10.087, 23.355], [6.502, 10.214, 17.228], [3.978, 3.216, 20.693], [5.388, 5.042, 22.961], [4.388, 4.916, 16.154], [5.509, 1.427, 23.119], [5.27, 8.349, 20.738], [4.184, 8.365, 24.476], [1.874, 3.138, 23.349], [9.857, 8.196, 17.275], [2.697, 8.392, 23.062], [1.586, 10.089, 23.432], [5.827, 8.122, 14.774], [4.236, 1.179, 24.729], [0.115, 1.188, 20.831], [6.274, 5.678, 16.622], [9.607, 8.158, 24.633], [0.354, 6.569, 24.937], [4.258, 6.532, 20.497], [2.775, 4.93, 23.121], [1.443, 8.615, 19.345], [5.762, 1.869, 25.737], [5.237, 4.819, 20.97], [6.553, 3.118, 21.184], [8.632, 3.089, 25.437], [6.91, 6.457, 23.538], [0.332, 4.975, 20.876], [8.02, 0.999, 24.007], [3.938, 1.215, 18.943], [4.304, 5.066, 24.63], [7.997, 6.519, 19.992], [8.055, 7.689, 16.744], [1.391, 1.201, 19.203], [6.589, 5.079, 19.472], [3.461, 3.143, 24.799], [1.461, 10.12, 21.357], [6.692, 6.718, 21.513], [5.376, 8.438, 22.826], [5.533, 6.895, 24.912], [2.714, 1.274, 23.207], [1.668, 6.593, 23.368], [7.712, 3.286, 19.429], [4.135, 10.182, 21.099], [5.993, 4.422, 25.416], [6.478, 1.594, 19.146], [2.788, 10.116, 19.645], [6.764, 8.165, 19.345], [0.084, 8.334, 20.845], [6.822, 2.936, 24.497], [7.735, 6.938, 14.703], [0.172, 1.729, 13.365], [7.891, 10.301, 19.13], [2.334, 9.589, 16.46], [1.073, 3.04, 21.303], [7.786, 3.452, 17.444], [2.108, 9.733, 11.819], [5.909, 3.347, 15.732], [9.169, 4.727, 19.78], [9.829, 0.395, 15.013], [6.323, 10.13, 14.014], [0.781, 6.006, 11.784], [4.724, 7.233, 12.863], [4.359, 3.662, 13.091], [0.718, 0.805, 16.671], [4.124, 8.689, 18.99], [5.336, 1.562, 17.134], [2.05, 7.329, 15.571], [9.721, 10.11, 17.734], [3.103, 8.931, 13.96], [0.952, 7.022, 17.319], [5.798, 8.117, 17.172], [3.849, 6.815, 16.918], [2.205, 5.145, 15.835], [9.442, 9.988, 20.813], [2.628, 6.818, 18.874], [5.809, 1.739, 13.088], [4.104, 3.744, 17.847], [1.943, 0.788, 14.633], [0.172, 9.859, 12.82]]}, "structure_after_r2SCAN": {"cell_angstrom": [10.5, 10.5, 31.0], "elements": "Si Si O O Si O Si O Si Si O O O O O O Si O O Si O O Si O O O O O Si O O O O Si O O Si Si O O Si O Si Si O O Si Si O O O O O O Si O O O O O O O Si O O Si O Si Si O O Si O O O O O O Hf O Hf O O O Hf O O O O O O O Hf O O Hf O O O Hf O Hf Hf Hf Hf O Hf O Hf Hf O Hf O O O O O Hf O O Hf Hf O O Hf Hf O O O O O O O O O Hf Hf O O O Hf O Hf Hf Dy Dy Dy O O O Dy O O O Dy O Dy Dy Dy O Dy Dy O O O Dy O O O Dy O O O O", "tags": "010100001110000111011110010011111110011000011100010101100011100111101110222111122111211111221222111121221221211221212112212121111211122211211112111111111111111111111111111111", "positions_angstrom": [[4.026, 0.804, 6.233], [10.491, 4.798, 11.297], [7.85, 9.579, 5.387], [7.651, 5.788, 10.157], [6.425, 9.243, 6.144], [7.815, 1.216, 8.6], [9.622, 6.257, 6.062], [5.628, 2.714, 8.88], [6.332, 9.272, 10.45], [2.244, 2.606, 10.709], [3.385, 5.468, 11.816], [0.784, 2.546, 5.542], [5.471, 4.987, 5.593], [0.204, 5.222, 5.361], [9.85, 6.064, 7.68], [5.913, 7.799, 9.792], [6.538, 1.562, 9.55], [1.98, 10.03, 9.702], [6.724, 6.075, 7.654], [6.409, 6.321, 9.249], [10.097, 4.616, 9.744], [3.662, 3.403, 10.432], [3.041, 10.336, 14.99], [9.876, 7.841, 5.715], [8.093, 5.905, 5.552], [7.926, 9.445, 10.011], [2.8, 4.302, 5.481], [1.184, 4.244, 7.554], [1.909, 3.745, 15.47], [5.688, 0.193, 9.873], [1.757, 5.99, 9.415], [1.937, 2.081, 9.237], [8.297, 9.184, 13.734], [4.615, 3.94, 9.185], [5.244, 5.304, 9.76], [3.598, 0.368, 7.766], [8.024, 10.09, 8.51], [2.297, 6.337, 10.99], [4.64, 5.684, 14.069], [4.524, 2.376, 6.077], [1.084, 0.961, 5.845], [5.212, 10.276, 5.76], [9.383, 9.387, 5.956], [7.6, 5.379, 11.739], [4.521, 0.409, 15.29], [2.426, 1.522, 11.866], [1.238, 4.073, 5.942], [2.177, 0.593, 8.555], [4.113, 4.438, 7.734], [8.246, 4.989, 14.904], [6.049, 7.687, 5.746], [5.872, 9.26, 11.998], [2.629, 0.649, 5.364], [6.961, 6.611, 12.529], [7.192, 2.484, 12.39], [6.734, 9.429, 7.746], [9.28, 9.691, 7.562], [1.032, 0.646, 7.433], [7.29, 2.091, 10.837], [0.991, 3.468, 11.472], [2.889, 7.813, 11.281], [10.432, 10.447, 5.263], [4.257, 4.004, 6.176], [6.682, 4.087, 12.217], [8.572, 2.129, 13.055], [9.819, 9.621, 14.012], [10.452, 8.383, 14.92], [0.467, 5.274, 8.574], [7.17, 4.47, 15.941], [9.115, 4.887, 12.117], [1.778, 2.998, 16.937], [6.55, 6.152, 6.059], [5.563, 10.154, 24.658], [8.029, 8.734, 23.315], [3.014, 10.277, 24.771], [0.611, 3.264, 14.693], [1.798, 5.006, 19.131], [0.218, 1.523, 22.719], [2.715, 3.224, 18.802], [10.536, 10.305, 24.814], [9.865, 1.73, 24.461], [6.7, 10.517, 21.0], [0.299, 8.622, 22.767], [3.384, 3.363, 14.866], [9.632, 5.068, 24.328], [1.508, 6.906, 20.964], [9.448, 8.052, 18.996], [9.472, 6.88, 21.181], [9.162, 2.1, 19.508], [0.362, 5.097, 22.704], [3.125, 6.935, 24.699], [8.053, 4.882, 23.144], [5.365, 1.679, 20.587], [0.628, 3.394, 24.608], [8.498, 6.76, 24.789], [6.785, 10.339, 23.088], [6.62, 10.434, 16.873], [4.056, 3.431, 20.49], [5.478, 5.276, 22.697], [4.394, 5.13, 15.99], [5.593, 1.678, 22.852], [5.341, 8.581, 20.491], [4.268, 8.617, 24.21], [1.958, 3.39, 23.082], [9.924, 8.427, 17.075], [2.781, 8.644, 22.795], [1.67, 10.34, 23.165], [5.862, 8.252, 14.674], [4.32, 1.43, 24.462], [0.178, 1.429, 20.575], [6.322, 5.856, 16.38], [9.69, 8.409, 24.366], [0.438, 6.82, 24.67], [4.337, 6.761, 20.262], [2.858, 5.182, 22.854], [1.5, 8.855, 19.11], [5.846, 2.121, 25.47], [5.314, 5.043, 20.709], [6.639, 3.343, 20.92], [8.716, 3.34, 25.17], [6.994, 6.709, 23.272], [0.397, 5.211, 20.608], [8.104, 1.25, 23.74], [4.006, 1.447, 18.685], [4.388, 5.318, 24.364], [8.072, 6.749, 19.733], [8.111, 7.863, 16.624], [1.454, 1.418, 18.963], [6.659, 5.306, 19.211], [3.544, 3.394, 24.533], [1.532, 10.368, 21.101], [6.77, 6.955, 21.244], [5.458, 8.68, 22.568], [5.616, 7.146, 24.646], [2.798, 1.526, 22.941], [1.751, 6.844, 23.101], [7.77, 3.501, 19.176], [4.195, 10.418, 20.842], [6.076, 4.673, 25.15], [6.544, 1.775, 18.912], [2.856, 10.347, 19.373], [6.827, 8.418, 19.106], [0.146, 8.585, 20.606], [6.905, 3.187, 24.23], [7.784, 7.091, 14.59], [0.238, 1.823, 13.206], [7.973, 10.512, 18.894], [2.288, 9.784, 16.364], [1.155, 3.28, 21.023], [7.67, 3.534, 17.18], [2.142, 9.791, 11.791], [5.886, 3.568, 15.406], [9.233, 4.952, 19.501], [9.859, 0.506, 14.856], [6.387, 10.281, 14.036], [0.836, 6.099, 11.75], [4.776, 7.374, 12.752], [4.451, 3.787, 13.022], [0.736, 1.06, 16.481], [4.2, 8.912, 18.742], [5.442, 1.81, 16.914], [2.06, 7.483, 15.399], [9.788, 10.338, 17.552], [3.13, 9.051, 13.902], [0.978, 7.204, 17.162], [5.838, 8.325, 16.98], [3.869, 7.015, 16.728], [2.191, 5.331, 15.613], [9.508, 10.242, 20.593], [2.676, 7.05, 18.687], [5.87, 1.834, 13.06], [4.19, 3.963, 17.676], [1.97, 0.915, 14.477], [0.182, 9.964, 12.668]]}, "notes_on_the_results": {"known_limit": "Where our DFT code holds a lanthanide's 4f shell in the core, it uses pslibrary's PAW files with an added f projector. That projector was set by agreement with VASP, so a repeat in VASP isn't wholly independent. "}, "run_times": ["melt and quench of 2 cells with the learned potential PET-MAD, 64 runs (174 atoms): 2,479 to 5,408 s each on 4 vCPUs (AMD EPYC, Intel Xeon).", "r²SCAN relaxation in our DFT code, 127 runs (174 atoms): 151 to 1,354 s each on 16 vCPUs (AMD EPYC, Intel Xeon).", "HSE06 single point in our DFT code, 4 runs (174 atoms): 646 to 1,273 s each on 16 vCPUs (AMD EPYC, Intel Xeon)."]}